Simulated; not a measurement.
{"material": "amorphous SiO₂/largely crystalline HfO₂ with an oxide layer of 75% Sn and 25% Nd", "family": "dipole layers between amorphous silica and largely crystalline hafnia", "design": {"dopant": "Sn", "codopant": "Nd", "share": 25}, "added_cations_1e14_per_cm2": {"Nd": 1.81, "Sn": 5.44}, "method": "Learned potentials made this structure. NEP89 quenched the two films, and PET-MAD relaxed them, and then, with every mass set to 25 u, melted the middle of the stack at 5000 K, held it at 3200 K for 4.5 ps, cooled it to 1400 K in 9 ps and then to 100 K, and relaxed it. r²SCAN in our DFT code at 500 eV (PAW, Γ point, dipole correction) then relaxed it for up to 12 steps, towards 0.12 eV/Å. Atoms tagged 0 stayed where the potentials put them, and those tagged 2 moved as one body. The undoped stacks' and crystalline oxides' values were calculated beforehand in our DFT code, with the same PAW files. A threshold shift is the vacuum step of a blank, which is the same stack with a layer of HfO₂, less this stack's. The learned potential is poor for open 4f shells, so it melted La in place of Nd, and only the DFT relaxation tells the two apart. There Nd is trivalent, with its 4f electrons held in the core, so their levels are left out of the gap.", "check_against_measurements": "This method missed its check: for six elements, differences between mean shifts were 0.32 V off, where 0.25 was allowed and predicting no change gives 0.44. That supports a large change's direction, and not its size. The other quantities are unchecked. No measured shift was compared for Nd. No measured shift was compared for Sn.", "limits": "There is no silicon channel, gate metal or fixed charge, and the layer was put at the interface by hand. The potentials have no explicit long-range electrostatics. PET-MAD's energies favour large dipoles more than r²SCAN's do, so it probably exaggerates differences between layers. The slab's free faces can set its gap. The melt's height is fixed by an assumed volume for each oxide, which the added thickness mostly repeats.", "note": "This is one small glass. Its step scatters from glass to glass by 0.6 to 1.2 V, depending on the layer, so only the mean of many is a prediction. A state's shares are as our DFT code divides it among the atoms, and another division would give other shares.", "caution": "Some of these results are doubtful; see the notes after them.", "zero_of_the_shifts": "The blank only adds HfO₂ to HfO₂, which should shift nothing, yet its vacuum step lies 0.26 ± 0.05 V from that of the stack with no layer, for an unknown cause. So the zero of these shifts is unsure by about that much, and those from the blank were mostly more negative than the measured ones. This layer's mean shift is negative from the blank and positive from the stack with no layer, so the calculation doesn't show which way it moves a threshold.", "threshold_shift_of_all_cells_V": {"mean": -0.174, "standard_error": 0.07, "cells": 122, "mean_from_the_stack_with_no_layer": 0.072}, "r2SCAN": {"vacuum_step_hafnia_less_silica_eV": -0.499, "slab_gap_eV": 3.135, "highest_filled_state_shares": {"Si": 0.03, "O": 0.95, "Hf": 0.0, "Sn": 0.0, "Nd": 0.01}, "lowest_empty_state_shares": {"Si": 0.02, "O": 0.6, "Hf": 0.08, "Sn": 0.29, "Nd": 0.01}, "threshold_shift_V": 0.103, "largest_force_left_eV_per_angstrom": 0.13, "dopants": {"Nd": {"effective_coordination_number": 4.85, "oxygen_bond_angstrom": 2.364, "share_of_its_oxygens_on_Si": 0.73, "share_of_its_oxygens_on_Hf": 0.45}, "Sn": {"effective_coordination_number": 5.35, "oxygen_bond_angstrom": 2.052, "share_of_its_oxygens_on_Si": 0.29, "share_of_its_oxygens_on_Hf": 0.75}}, "Si_O_Si_bridges": 39, "oxygens_on_one_Si": 18, "O_O_bonds": 0}, "structure_from_the_learned_potentials": {"cell_angstrom": [10.5, 10.5, 30.0], "elements": "Si O O Si Si Si Si O O Si Si O Si O O O O O O Si O O Si O O O O Si O Si O Si O O O O O O Si O O O Si O Si O Si Si O Si O Si Si O O Si O O O O O O O Si O Si O O O O O O O O O O Hf O O O O O O Hf Hf O Hf Hf Hf Hf O Hf O O Hf Hf Hf O O O O O O Hf Hf O O O O O O O Hf O O Hf O O O O O Hf O Hf O O O O O O O Hf O Hf O Hf Hf O O O Hf O Hf Hf Sn O Sn O O Sn O Nd O O O O Nd O Sn O O O O O Sn Sn O", "tags": "11100111110010101000110110011010100010101011100001110010100110110111010111121121121111111211121121112122112111212211122121112212122112112111221111111111111111111111111", "positions_angstrom": [[3.039, 9.79, 13.247], [7.208, 1.967, 12.545], [4.336, 7.045, 10.571], [3.596, 3.694, 6.457], [5.059, 10.08, 8.277], [8.385, 3.053, 12.083], [4.696, 7.189, 15.866], [2.115, 3.057, 12.564], [5.594, 4.137, 13.818], [3.343, 5.83, 10.901], [6.963, 6.134, 8.045], [6.933, 4.547, 8.335], [2.976, 1.896, 11.78], [4.485, 0.013, 5.067], [6.696, 6.112, 11.835], [4.47, 0.942, 7.581], [6.874, 1.909, 15.545], [0.477, 1.61, 7.724], [4.698, 9.013, 7.13], [1.615, 8.083, 6.916], [1.197, 2.034, 18.06], [10.137, 5.833, 9.18], [4.222, 6.594, 6.41], [0.421, 4.644, 11.326], [7.942, 3.614, 10.603], [10.227, 4.294, 7.066], [6.672, 10.283, 8.444], [4.58, 8.608, 10.86], [9.686, 2.178, 14.938], [5.058, 1.201, 6.064], [9.636, 2.071, 11.893], [3.952, 9.093, 5.666], [2.259, 0.597, 12.531], [4.401, 7.62, 5.13], [2.312, 8.982, 5.707], [0.42, 6.954, 6.844], [2.1, 6.083, 9.899], [8.428, 6.353, 7.342], [4.204, 3.2, 9.523], [5.656, 6.439, 7.153], [4.459, 1.9, 12.314], [4.059, 3.789, 8.005], [8.626, 8.374, 13.408], [3.127, 2.105, 10.164], [7.157, 3.253, 9.252], [4.502, 2.638, 5.613], [7.608, 0.792, 7.545], [0.862, 3.185, 7.541], [8.03, 2.126, 8.416], [7.148, 7.4, 11.022], [1.08, 6.505, 15.756], [0.867, 5.054, 9.843], [9.959, 5.845, 7.583], [2.048, 3.235, 6.441], [9.951, 10.46, 9.522], [10.395, 0.1, 7.978], [7.101, 7.042, 9.424], [1.39, 3.783, 8.968], [3.802, 5.15, 5.809], [4.336, 9.639, 9.633], [2.024, 9.02, 14.195], [8.996, 0.065, 7.116], [2.627, 5.618, 12.375], [2.074, 5.423, 16.339], [0.916, 9.347, 7.717], [1.405, 4.54, 12.603], [5.712, 2.582, 9.604], [6.165, 8.732, 11.2], [6.688, 1.162, 6.229], [4.124, 4.47, 10.527], [2.917, 7.122, 7.325], [8.511, 8.128, 11.715], [3.683, 7.112, 18.888], [1.669, 3.43, 20.231], [1.535, 0.821, 20.798], [6.871, 0.257, 24.933], [8.129, 1.787, 19.012], [7.808, 5.302, 15.43], [8.801, 6.033, 23.293], [9.956, 9.714, 19.71], [7.496, 10.324, 18.803], [10.065, 3.993, 22.552], [0.784, 8.368, 17.754], [0.319, 0.014, 17.915], [5.982, 10.19, 20.145], [6.564, 8.502, 21.16], [2.803, 8.666, 19.612], [4.152, 5.15, 18.326], [0.372, 2.348, 21.61], [5.398, 5.833, 23.802], [9.233, 7.542, 21.119], [5.676, 2.341, 22.038], [6.15, 7.083, 16.669], [3.711, 9.425, 23.761], [2.891, 1.582, 19.294], [10.471, 5.938, 21.959], [7.737, 7.611, 22.587], [3.974, 2.303, 20.927], [5.531, 4.54, 16.799], [5.684, 8.589, 18.899], [6.783, 4.835, 24.777], [3.586, 6.094, 16.445], [0.503, 7.534, 23.057], [5.631, 9.876, 23.742], [5.351, 6.986, 20.362], [0.534, 4.517, 13.935], [7.545, 2.7, 22.843], [6.29, 6.126, 22.004], [4.111, 5.142, 20.353], [3.741, 7.802, 21.416], [2.123, 2.496, 22.678], [1.181, 8.01, 20.533], [2.875, 0.568, 22.505], [6.196, 7.904, 23.913], [6.486, 1.782, 20.204], [7.385, 5.286, 17.443], [8.398, 4.262, 13.171], [6.516, 0.289, 22.126], [4.757, 4.12, 22.78], [9.175, 1.214, 17.395], [3.644, 6.565, 24.305], [3.068, 4.119, 21.668], [1.917, 5.149, 17.971], [7.259, 8.677, 17.508], [8.68, 9.291, 23.204], [10.024, 0.825, 22.648], [4.91, 0.757, 17.921], [9.036, 2.42, 24.882], [6.126, 5.716, 18.987], [1.972, 5.659, 22.27], [4.591, 1.311, 23.329], [8.474, 0.552, 15.527], [9.092, 9.272, 16.519], [8.313, 0.949, 23.763], [2.356, 10.293, 18.424], [10.361, 9.308, 21.868], [8.437, 4.076, 23.978], [6.649, 9.905, 16.013], [3.906, 10.286, 20.581], [7.406, 7.64, 14.082], [2.594, 7.692, 23.06], [1.59, 9.623, 22.809], [0.614, 8.434, 15.5], [5.666, 2.27, 13.794], [4.692, 10.36, 16.042], [9.574, 4.41, 17.113], [6.576, 5.844, 13.799], [7.244, 3.229, 18.018], [3.53, 8.929, 11.998], [10.096, 7.566, 19.189], [3.974, 8.575, 16.324], [8.577, 0.21, 11.168], [4.906, 6.849, 14.332], [4.349, 10.317, 14.057], [10.023, 7.857, 13.974], [2.165, 3.947, 15.754], [1.588, 2.005, 14.911], [4.25, 1.851, 15.552], [9.369, 4.145, 14.978], [8.417, 7.075, 18.137], [9.657, 2.696, 19.912], [0.768, 0.012, 15.944], [8.594, 10.018, 13.655], [3.902, 3.13, 18.314], [5.476, 2.574, 17.074], [0.421, 3.922, 18.636], [10.332, 5.582, 19.817]]}, "structure_after_r2SCAN": {"cell_angstrom": [10.5, 10.5, 30.0], "elements": "Si O O Si Si Si Si O O Si Si O Si O O O O O O Si O O Si O O O O Si O Si O Si O O O O O O Si O O O Si O Si O Si Si O Si O Si Si O O Si O O O O O O O Si O Si O O O O O O O O O O Hf O O O O O O Hf Hf O Hf Hf Hf Hf O Hf O O Hf Hf Hf O O O O O O Hf Hf O O O O O O O Hf O O Hf O O O O O Hf O Hf O O O O O O O Hf O Hf O Hf Hf O O O Hf O Hf Hf Sn O Sn O O Sn O Nd O O O O Nd O Sn O O O O O Sn Sn O", "tags": "11100111110010101000110110011010100010101011100001110010100110110111010111121121121111111211121121112122112111212211122121112212122112112111221111111111111111111111111", "positions_angstrom": [[3.551, 9.904, 13.321], [7.38, 1.908, 12.392], [4.469, 7.078, 10.559], [3.596, 3.694, 6.457], [5.059, 10.08, 8.277], [8.584, 3.002, 11.962], [5.276, 7.126, 15.795], [2.096, 3.092, 12.687], [6.049, 4.08, 13.978], [3.467, 5.867, 10.857], [6.963, 6.134, 8.045], [6.933, 4.547, 8.335], [3.121, 2.072, 11.9], [4.485, 0.013, 5.067], [7.0, 6.099, 11.809], [4.47, 0.942, 7.581], [7.324, 1.802, 15.474], [0.477, 1.61, 7.724], [4.698, 9.013, 7.13], [1.615, 8.083, 6.916], [1.843, 1.986, 17.949], [10.202, 5.853, 9.177], [4.222, 6.594, 6.41], [0.566, 4.691, 11.336], [8.043, 3.662, 10.56], [10.227, 4.294, 7.066], [6.672, 10.283, 8.444], [4.782, 8.612, 10.874], [10.228, 2.104, 14.86], [5.058, 1.201, 6.064], [9.789, 2.004, 11.703], [3.952, 9.093, 5.666], [2.667, 0.693, 12.713], [4.401, 7.62, 5.13], [2.312, 8.982, 5.707], [0.42, 6.954, 6.844], [2.209, 6.087, 9.868], [8.428, 6.353, 7.342], [4.276, 3.233, 9.526], [5.656, 6.439, 7.153], [4.57, 2.324, 12.46], [4.059, 3.789, 8.005], [9.152, 8.334, 13.271], [3.218, 2.184, 10.273], [7.201, 3.263, 9.254], [4.502, 2.638, 5.613], [7.608, 0.792, 7.545], [0.862, 3.185, 7.541], [8.03, 2.126, 8.416], [7.372, 7.396, 10.986], [1.667, 6.619, 15.746], [0.947, 5.084, 9.833], [9.959, 5.845, 7.583], [2.048, 3.235, 6.441], [9.944, 10.428, 9.502], [10.395, 0.1, 7.978], [7.151, 7.058, 9.399], [1.39, 3.783, 8.968], [3.802, 5.15, 5.809], [4.434, 9.645, 9.678], [2.666, 9.254, 14.459], [8.996, 0.065, 7.116], [2.819, 5.641, 12.346], [2.599, 5.426, 16.207], [0.916, 9.347, 7.717], [1.542, 4.651, 12.628], [5.764, 2.58, 9.612], [6.379, 8.729, 11.194], [6.688, 1.162, 6.229], [4.282, 4.54, 10.469], [2.917, 7.122, 7.325], [8.772, 8.132, 11.601], [4.243, 7.023, 18.789], [2.289, 3.369, 20.16], [2.187, 0.764, 20.719], [7.517, 0.181, 24.868], [8.734, 1.678, 18.958], [8.297, 5.146, 15.443], [9.446, 5.957, 23.228], [10.534, 9.746, 19.732], [8.085, 10.197, 18.737], [10.711, 3.917, 22.487], [1.185, 8.415, 17.671], [0.942, 0.019, 17.974], [6.612, 10.095, 20.102], [7.217, 8.405, 21.088], [3.488, 8.604, 19.566], [4.716, 5.096, 18.242], [1.013, 2.274, 21.549], [6.044, 5.757, 23.738], [9.877, 7.472, 21.062], [6.314, 2.273, 21.981], [6.694, 6.986, 16.649], [4.357, 9.348, 23.696], [3.563, 1.505, 19.231], [11.118, 5.86, 21.907], [8.383, 7.535, 22.522], [4.614, 2.229, 20.864], [6.107, 4.463, 16.799], [6.195, 8.52, 18.873], [7.429, 4.758, 24.712], [4.164, 5.99, 16.296], [1.149, 7.458, 22.992], [6.277, 9.8, 23.678], [5.979, 6.881, 20.314], [0.669, 4.99, 13.903], [8.19, 2.624, 22.778], [6.932, 6.042, 21.942], [4.71, 5.082, 20.282], [4.369, 7.723, 21.342], [2.768, 2.42, 22.613], [1.802, 7.986, 20.407], [3.521, 0.492, 22.44], [6.842, 7.828, 23.848], [7.113, 1.692, 20.152], [7.987, 5.18, 17.437], [8.692, 4.123, 13.137], [7.162, 0.213, 22.061], [5.402, 4.044, 22.715], [9.702, 1.064, 17.334], [4.29, 6.488, 24.24], [3.706, 4.043, 21.604], [2.509, 5.058, 17.831], [7.805, 8.573, 17.435], [9.325, 9.214, 23.139], [10.669, 0.749, 22.583], [5.471, 0.707, 17.917], [9.681, 2.344, 24.817], [6.731, 5.627, 18.955], [2.617, 5.583, 22.205], [5.237, 1.234, 23.264], [8.976, 0.445, 15.452], [9.496, 9.071, 16.218], [8.959, 0.873, 23.698], [2.983, 10.205, 18.363], [11.0, 9.255, 21.816], [9.083, 4.0, 23.913], [7.151, 9.84, 15.992], [4.542, 10.22, 20.553], [8.214, 7.35, 14.059], [3.24, 7.616, 22.996], [2.235, 9.547, 22.744], [1.042, 8.471, 15.433], [5.989, 2.221, 13.784], [5.226, 10.313, 16.004], [10.128, 4.332, 17.114], [7.126, 5.71, 13.751], [7.839, 3.113, 17.962], [3.817, 8.956, 12.078], [10.679, 7.512, 19.145], [4.569, 8.513, 16.265], [8.627, 0.139, 11.19], [5.552, 6.88, 14.257], [4.981, 10.428, 13.942], [10.689, 8.14, 13.669], [2.474, 4.004, 15.5], [2.128, 1.879, 15.033], [4.646, 1.782, 15.623], [9.825, 4.028, 14.932], [8.992, 7.015, 18.124], [10.293, 2.572, 19.829], [1.106, 0.007, 15.968], [8.883, 9.96, 13.544], [4.477, 3.079, 18.275], [6.05, 2.503, 17.044], [1.027, 3.868, 18.571], [10.972, 5.528, 19.755]]}, "notes_on_the_results": {"known_limit": "Where our DFT code holds a lanthanide's 4f shell in the core, it uses pslibrary's PAW files with an added f projector. That projector was set by agreement with VASP, so a repeat in VASP isn't wholly independent. "}, "run_times": ["melt and quench of 2 cells with the learned potential PET-MAD, 64 runs (167 atoms): 2,183 to 5,127 s each on 4 vCPUs (AMD EPYC, Intel Xeon).", "r²SCAN relaxation in our DFT code, 128 runs (167 atoms): 126 to 1,354 s each on 16 vCPUs (AMD EPYC, Intel Xeon).", "HSE06 single point in our DFT code, 3 runs (167 atoms): 932 to 1,155 s each on 16 vCPUs (Intel Xeon)."]}